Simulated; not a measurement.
{"formula": "CdZnSe2", "space_group": "P-4m2", "property": "orbital make-up of the electronic states", "method": {"name": "r²SCAN+rVV10, with Löwdin's projections of the states", "program": "our DFT code", "known_error": "In our tests on 61 crystals, our DFT code and VASP agreed within 0.05 eV on a centre and 1 point on a share nine times in ten, but another choice of orbitals often changes a share by 10 to 60% of itself, and typically moves a centre by 0.1 eV, or by 0.3 for an early metal's d and 0.7 for a metal's p."}, "notes": ["Our DFT code projects the states on free atoms' orbitals, made orthogonal by Löwdin's method, and our own script averages over energy, so counts and shares are approximate.", "A shell's centre is the mean energy of the middle 80% of its filled states, over all its element's atoms, and its marks are the means around their 10% and 90% points. Its count includes its share of the bonds, so a formally empty shell has one too.", "In our tests against measurement (in arXiv:1505.05245 and arXiv:2007.11150), r²SCAN put the d states of Zn and Cd 1.6 to 3.2 eV too high.", "Energies are from the valence-band top, and states are counted down to −17 eV. A shell may have gaps between its marks, so its centre is a mean and needn't be a level. Weight in a distant band can pull a mark far out, and the centre too.", "The shares of the highest filled and the lowest empty state are means over any states that are degenerate with them. Those within 0.3 eV can differ, since a flatter band nearby can outweigh that state.", "These states are calculated without spin–orbit coupling, which would split Se 4p.", "The remaining notes are on the crystal's structure and ground state.", "The gap in r²SCAN+rVV10 is typically 20 to 30% too narrow, by our tests."], "caution": "Some of these results are doubtful; see the notes after them.", "values": {"filled_shells": {"Cd 4d": {"electrons_per_atom": 10.0, "centre_eV": -7.97, "lower_mark_eV": -8.1, "upper_mark_eV": -7.7}, "Zn 3d": {"electrons_per_atom": 10.0, "centre_eV": -6.39, "lower_mark_eV": -6.6, "upper_mark_eV": -6.0}, "Se 4p": {"electrons_per_atom": 5.2, "centre_eV": -2.3, "lower_mark_eV": -5.1, "upper_mark_eV": -0.7}}, "shares_within_0.3_eV_of_the_valence_band_top_percent": {"Se 4p": 91, "Cd 4d": 3, "Zn 3d": 3, "the rest": 2}, "shares_within_0.3_eV_of_the_conduction_band_bottom_percent": {"Se 4p": 8, "the rest": 91}, "shares_of_the_highest_filled_state_percent": {"Se 4p": 92, "Cd 4d": 4, "Zn 3d": 3, "the rest": 1}, "shares_of_the_lowest_empty_state_percent": {"the rest": 100}}, "structure": {"cell": {"a": 4.125, "c": 5.939}, "sites": [["Cd", "1a", 0, 0, 0], ["Zn", "1c", 0.5, 0.5, 0.5], ["Se", "2g", 0, 0.5, 0.2739]], "relaxed_in": "r²SCAN+rVV10", "starting_structure": "a calculated one from the Materials Project"}, "ground_state": {"method": "r²SCAN+rVV10", "program": "our DFT code", "energy_above_hull_meV_per_atom": 14, "magnetic_order": "none"}, "notes_on_the_results": {"notes": ["At the conduction-band bottom the band is so light that few k-points lie near it, so the shares within 0.3 eV of it may be off by 10 points.", "The rest of the states lies in shells that aren't named, such as most elements' outer s, or in no orbital, as between the atoms. At the conduction-band bottom it is so large that the named shells are a poor description. Most metals' empty p shells aren't projected on, so their neighbours' counts and shares take in part of that weight.", "The remaining notes are on the crystal's structure and ground state.", "Another structure of this formula, one built by analogy in space group I-42d, lies 10 meV per atom below the crystal."]}, "run_times": {"this_property": ["Our DFT code, r²SCAN+rVV10 single point with density of states (4 atoms, 180 k-points, 1,960-point k-mesh for the density of states): 13 s on 4 vCPUs (AMD EPYC)."]}}